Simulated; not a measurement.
{"material": "amorphous Sn₆₃Zn₃₇ oxide", "nominal_atomic_percent": {"O": 61.98, "Sn": 23.95, "Zn": 14.07}, "how_its_cells_were_made": "The learned potential PET-MAD-S 1.6 cooled 6 melts of about 100 atoms (starting temperature 3300 to 3400 K) at 72 to 76 K/ps, with its pressure corrected to DFT's, to 45% of their starting temperature, and then to 300 K in a few ps. VASP, in r²SCAN+rVV10 without spin, then relaxed each glass's atoms and volume at 0 K. Springs kept the hot anions from pairing. So fast a quench leaves more disorder than a real glass has, and the composition may really crystallise or unmix.", "cell": "Number 5 of 6. One cell's values scatter about the glass's.", "atoms_in_the_cell": {"O": 62, "Sn": 24, "Zn": 14}, "structure": {"method": "A learned potential's quench, last relaxed in r²SCAN+rVV10 by our DFT code.", "cubic_cell_side_angstrom": 10.853, "positions_angstrom": {"O": [[4.07, 5.2, 3.55], [9.12, 5.57, 2.88], [5.49, 1.37, 5.19], [5.32, 9.55, 4.19], [1.95, 8.38, 6.0], [4.44, 6.59, 0.87], [9.08, 7.94, 6.09], [10.56, 2.1, 0.92], [0.06, 10.06, 10.65], [0.15, 7.7, 3.71], [8.34, 9.28, 9.25], [8.22, 8.15, 3.47], [2.81, 10.59, 4.53], [3.4, 2.18, 3.0], [4.64, 7.1, 5.97], [6.72, 5.62, 3.83], [7.88, 2.65, 3.1], [4.48, 4.12, 10.45], [3.42, 7.11, 8.49], [6.97, 3.34, 6.09], [6.09, 0.62, 2.68], [9.32, 4.95, 5.47], [5.26, 9.67, 9.36], [0.69, 6.53, 7.08], [5.36, 4.35, 7.99], [8.26, 10.81, 1.73], [6.0, 8.61, 1.57], [4.14, 3.81, 5.68], [1.13, 0.13, 2.06], [8.14, 3.2, 0.64], [1.33, 4.91, 4.95], [9.51, 2.04, 5.42], [8.59, 0.91, 9.99], [10.37, 4.59, 10.28], [2.29, 4.15, 1.87], [0.87, 7.08, 9.54], [6.68, 8.82, 7.0], [2.09, 8.49, 0.89], [5.8, 3.55, 1.91], [6.22, 0.93, 7.64], [5.96, 1.28, 10.6], [1.54, 2.35, 6.18], [9.02, 6.1, 8.49], [2.03, 4.24, 8.7], [0.95, 2.61, 3.71], [6.43, 7.05, 9.08], [3.7, 1.85, 8.25], [4.26, 9.66, 6.84], [8.82, 0.14, 7.29], [7.83, 10.63, 4.77], [9.39, 7.57, 0.57], [0.0, 10.42, 4.52], [7.15, 6.05, 6.4], [2.35, 9.83, 9.15], [0.03, 9.42, 7.6], [10.28, 3.86, 7.51], [0.1, 1.63, 8.98], [2.55, 1.53, 0.12], [2.98, 8.01, 3.43], [7.93, 3.52, 8.91], [3.78, 10.34, 1.65], [7.2, 5.58, 0.44]], "Sn": [[7.1, 1.68, 1.37], [0.38, 5.34, 8.6], [2.1, 10.41, 0.27], [4.2, 4.72, 1.52], [2.71, 3.79, 4.12], [4.3, 0.5, 3.47], [7.57, 4.53, 2.21], [3.94, 8.32, 1.74], [8.07, 7.74, 7.92], [5.19, 2.58, 6.99], [3.67, 8.73, 5.15], [1.5, 2.25, 1.77], [10.82, 3.51, 5.51], [8.39, 6.53, 4.65], [7.64, 1.83, 4.87], [5.36, 5.39, 5.28], [7.07, 9.65, 2.96], [9.58, 9.89, 5.86], [8.31, 4.49, 7.22], [10.02, 10.66, 8.92], [6.91, 10.84, 9.25], [9.58, 2.76, 10.06], [5.06, 8.09, 7.98], [1.62, 8.14, 7.99]], "Zn": [[1.22, 9.3, 3.38], [1.69, 2.42, 8.13], [4.22, 2.19, 10.21], [6.34, 7.31, 0.19], [10.1, 0.21, 1.38], [9.83, 7.33, 2.34], [6.11, 10.43, 6.08], [6.39, 4.39, 9.8], [3.7, 5.13, 8.77], [1.27, 0.91, 4.96], [0.31, 8.06, 0.17], [0.93, 6.82, 5.19], [3.83, 10.79, 8.37], [9.0, 5.93, 10.58]]}}, "density": {"method": "The volume that VASP's r²SCAN+rVV10 gave after the learned potential's quench.", "known_error": "It was 4% from the measured density (root mean square) in 45 oxide glasses and dense films.", "g_per_cm3": 6.18}, "thermal_conductivity": {"method": "Calculated by the harmonic theory of Allen and Feldman, in r²SCAN+rVV10 without spin, by our plane-wave PAW DFT code. That relaxed the cell's atoms again at its volume, to 0.003 eV/Å, and found its force constants by perturbation theory, at 500 eV and Γ. They were interpolated to 4×4×4 wavevectors, with the long-ranged forces of the Born charges. A mode's diffusivity sums its couplings to the others by the heat flux, and we gave that sum's delta function a Gaussian's standard deviation of 1 meV, which is four spacings of the lower half of the modes. The modes have Bose–Einstein statistics, and the structure is frozen at every temperature. Anharmonicity, the long free paths of sound waves, any electrons' heat and a film's interfaces are left out.", "known_error": "It usually reads low, and it failed its check on films. For about 55 bulk oxide glasses at room temperature, it gave a median 0.8 of the measured value, and 0.65 to 1.1 for eight in ten. About a quarter of those were measured as diffusivities, which we multiplied by our own heat capacities. For 19 oxide and nitride films the median was 0.8 too, but that range was 0.5 to 1.6, and it predicted the changes between one laboratory's films no better than assuming none. In–Zn and In–Ga–Zn oxides read 0.45 to 0.75, and no oxide of Hf or Zr could be checked. Other temperatures are nearly unchecked, and the cold values can be much lower still, as Si₃N₄'s was at 100 K.", "at_300_k_w_per_m_k": 0.757, "along_x_y_and_z_at_300_k_w_per_m_k": [0.776, 0.772, 0.724], "by_temperature_w_per_m_k": {"100 K": 0.423, "150 K": 0.557, "200 K": 0.649, "250 K": 0.713, "300 K": 0.757, "400 K": 0.812, "500 K": 0.842, "600 K": 0.86}}, "dielectric_response": {"method": "Perturbation theory in r²SCAN+rVV10 by our DFT code, on a shifted 2×2×2 mesh, with the ions' part from the harmonic modes at Γ. One soft mode can dominate that part in a cell.", "known_error": "These weren't themselves checked against measurements. In 356 oxide cells both constants were a median 2% above those of a method in VASP, whose static constant erred by about 25% against measured oxides. That one was 1.6 to 1.8 times too high for five of nine films with much La or Zr, and only 0.4 to 0.6 of the four highest measured constants, those of Nb₂O₅, SrTa₂O₆, LaLuO₃ and a bismuth borate.", "electronic_dielectric_constant": 4.22, "static_dielectric_constant": 14.0, "mean_born_charges_e": {"O": -2.05, "Sn": 4.03, "Zn": 2.18}}, "run_times": ["r²SCAN+rVV10 relaxation, perturbation theory with a field and Allen–Feldman sums in our DFT code (100 atoms): 632 s on 16 vCPUs (AMD EPYC)."]}